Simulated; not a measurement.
{"formula": "Ca3SnI8", "space_group": "R-3m", "property": "Mössbauer parameters", "of": {"nucleus": "119Sn"}, "method": {"name": "r²SCAN+rVV10", "program": "dft", "known_error": "In our tests its isomer shifts missed 27 measured ones by 0.12 mm/s on average, and its splittings were typically a quarter off, and too large for tin(II)."}, "notes": ["The parameters are for atoms at rest. Velocities are for the γ ray of 23.87 keV. The splitting has the sign of eQVzz, for the excited level's tabulated quadrupole moment Q of −132 mb (Stone, IAEA, INDC(NDS)-0833, 2021).", "The isomer shift is against CaSnO₃ or SnO₂, from the density at the nucleus by a straight line that is fitted to the measured shifts of 27 sites. How well it ranks similar crystals hasn't been tested.", "Spin–orbit coupling is left out, which can move the gradients at and beside Sn and I. In our tests it moved some heavy elements' by next to nothing, and Bi's in Bi₂Se₃ by over half.", "The remaining notes are on the crystal's structure and ground state.", "The gap of a halide in r²SCAN+rVV10 is typically 25 to 35% too narrow, by our tests."], "values": {"sites": {"Sn": {"isomer_shift_mm_per_s": 4.07, "quadrupole_splitting_mm_per_s": -0.03, "Vzz_1e21_V_per_m2": 0.34, "asymmetry": 0.0, "Vzz_axis": "along c"}}}, "structure": {"cell": {"a": 8.972, "c": 20.99}, "sites": [["Ca", "9d", 0.5, 0, 0.5], ["Sn", "3b", 0, 0, 0.5], ["I", "6c", 0, 0, 0.2508], ["I", "18h", 0.1644, 0.8356, 0.0817]], "relaxed_in": "r²SCAN+rVV10", "starting_structure": "a calculated one from the Alexandria database"}, "ground_state": {"method": "r²SCAN+rVV10", "program": "dft", "energy_above_hull_meV_per_atom": 2, "magnetic_order": "none"}, "notes_on_the_results": {"notes": ["By Löwdin's projections, Sn's valence shell holds 1.98 s and 1.67 p electrons, of which the p orbital along the axis of Vzz holds 0.55 electrons, and the two across it 0.56 each on average. These counts move charge from anions to cations, so they compare only between sites with like neighbours, and to about 0.03 electron. In our tests an imbalance of under 0.2 electron followed the gradient poorly. In a few test crystals an s electron was worth about +3.6 mm/s of shift, and a p electron −0.4.", "The remaining notes are on the crystal's structure and ground state.", "The crystal's relaxation began in space group C2/m with 12 atoms in the primitive cell, and ended within 0.03 Å of the higher symmetry of space group R-3m."]}, "run_times": {"this_property": ["r²SCAN+rVV10 single point with electric field gradients (12 atoms, 96 k-points): 8 s on 16 vCPUs (AMD EPYC).", "r²SCAN+rVV10 single point (12 atoms, 96 k-points): 14 s on 16 vCPUs (AMD EPYC).", "Together these used 5.9 vCPU-minutes."]}}